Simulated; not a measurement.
{"formula": "ZrSiTe4", "space_group": "Cmc2_1", "property": "relaxed structure and formation energy", "method": {"name": "r²SCAN+rVV10", "program": "dft", "known_error": "On layered crystals in our tests, it missed measured formation enthalpies by 0.08 eV per atom and volumes by 1.9% on average. Its competing phases and elements may have used any of our builds. Put on one zero, their energies agreed within 0.13 meV per atom in nine of ten, but about one magnetic run in fifty ended in another state."}, "notes": ["A learned potential took the relaxation's first steps, and DFT finished it. No distortion of lower symmetry was looked for, except any that an order of spins or orbitals brings, so the crystal may be unstable against one.", "The values with spin–orbit coupling rest on a further run, with no atom moved. All the others leave it out.", "The hull is built from a list of measured and predicted phases of these elements, in the same method. Most of those were relaxed by a learned potential and then loosely by DFT, which in a few left the potential's cell as it was.", "In our tests the cohesive energies of 22 transition metals missed by 0.4 eV per atom on average, and a compound carries its elements' errors in proportion.", "A label such as Te1 counts that element's sites, in the structure's order.", "The formation energy is relative to ω-Zr (lower in r²SCAN+rVV10 than its usual form), diamond Si and trigonal Te.", "Our list of phases has no other structure of this formula, so none was compared.", "Without spin–orbit coupling, a narrow gap in r²SCAN+rVV10 of a compound of Sb, Te, Hg or Tl can be too wide as well as too narrow."], "caution": "Some of these results are doubtful; see the notes after them.", "structure": {"cell": {"a": 3.977, "b": 16.096, "c": 10.984}, "sites": [["Zr", "4a", 0, 0.1546, 0], ["Si", "4a", 0, 0.2691, 0.1919], ["Te", "4a", 0, 0.1258, 0.7218], ["Te", "4a", 0, 0.2194, 0.4183], ["Te", "4a", 0, 0.3986, 0.6863], ["Te", "4a", 0, 0.4807, 0.4676]], "relaxed_in": "r²SCAN+rVV10", "before_relaxation": {"source": "a calculated one from the Alexandria database", "space_group": "Cmc2_1", "cell": {"a": 3.996, "b": 16.873, "c": 10.997}, "sites": [["Zr", "4a", 0, 0.1577, 0], ["Si", "4a", 0, 0.2683, 0.1906], ["Te", "4a", 0, 0.1299, 0.7209], ["Te", "4a", 0, 0.2213, 0.419], ["Te", "4a", 0, 0.3927, 0.6876], ["Te", "4a", 0, 0.4712, 0.4664]]}}, "values": {"formation_energy_eV_per_atom": -0.567, "energy_above_hull_meV_per_atom": 14, "cohesive_energy_eV_per_atom": 4.04, "band_gap_eV": 0.5, "gap_is_direct": false, "least_direct_gap_eV": 0.56, "density_g_per_cm3": 5.95, "volume_Å3_per_atom": 29.3, "magnetic_order": "none", "formation_energy_with_spin_orbit_eV_per_atom": -0.56, "band_gap_with_spin_orbit_eV": 0.44, "least_direct_gap_with_spin_orbit_eV": 0.5, "dimensions_of_bonding": 2, "is_polar": true, "nearest_neighbours_Å": {"Si–Te": 2.61, "Te–Te": 2.74, "Zr–Si": 2.8}, "neighbours": {"Zr": "1 Si at 2.80 Å and 7 Te (2 at 2.97, 4 at 2.98 and 1 at 3.09 Å)", "Si": "3 Te (1 at 2.61 and 2 at 2.63 Å) and 1 Zr at 2.80 Å [SiTe₃, with angles of 94 and 98°; 2 more Te at 3.35 Å]", "Te1": "2 Si at 2.63 Å (98° apart) and 1 Zr at 3.09 Å", "Te2": "1 Si at 2.61 Å and 2 Zr at 2.98 Å", "Te3": "1 Te at 2.74 Å and 2 Zr at 2.98 Å", "Te4": "1 Te at 2.74 Å and 2 Zr at 2.97 Å"}, "shortest_distances_of_other_pairs_Å": {"Zr–Zr": 3.98, "Si–Si": 3.98}, "lowest_mixture_of_other_formulas": [{"formula": "Si2Te3", "space_group": "P1", "share_of_atoms": 0.417, "formation_energy_eV_per_atom": -0.097, "structure_is_from": "our own calculations"}, {"formula": "ZrTe3", "space_group": "P2_1/m", "share_of_atoms": 0.333, "formation_energy_eV_per_atom": -0.831, "structure_is_from": "the Materials Project"}, {"formula": "ZrTe2", "space_group": "P-3m1", "share_of_atoms": 0.25, "formation_energy_eV_per_atom": -1.057, "structure_is_from": "the Materials Project"}], "energy_above_that_mixture_meV_per_atom": 14}, "notes_on_the_results": {"notes": ["With a gap as narrow as this crystal's, r²SCAN+rVV10 can put the wrong valley lowest, as it does in Ge.", "Through its 7 Te, Zr shares faces with 2 Zr, and edges with 2 Si. Through its 3 Te, Si shares edges with 2 Zr, and corners with 2 Si (Si–Te–Si 98°).", "The strongest bonds, judged by their lengths, form layers, and the shortest contact between those is Te–Te at 3.65 Å.", "No moments survive from a start with parallel spins.", "The band gap is indirect, from the zone-boundary point k = (0, 1, 0) to the zone-boundary point k = (0, 0, 0.5). The least direct gap lies at the zone-boundary point k = (0, 1, 0). Here k is in the reciprocal axes of the conventional cell."]}, "run_times": {"relaxation_and_ground_state": ["The learned potential PET-MAD, first guess at the structure, which DFT may not use (12 atoms): 11 s on 4 vCPUs (AMD EPYC).", "r²SCAN+rVV10 single point, 2 runs (12 atoms): 14 s (40 k-points) and 27 s (24 k-points, spin-polarised) on 4 vCPUs (AMD EPYC).", "r²SCAN+rVV10 single point (12 atoms, 160 k-points): 13 s on 16 vCPUs (AMD EPYC).", "r²SCAN+rVV10 relaxation, 2 runs (12 atoms): 10 s (120 k-points, 2 steps) and 22 s (81 k-points, 8 steps) on 16 vCPUs (AMD EPYC).", "r²SCAN+rVV10 single point with band energies, 2 runs (12 atoms, 81 k-points): 9 s (bands at 18 k-points) and 27 s (bands at 99 k-points) on 16 vCPUs (AMD EPYC).", "r²SCAN+rVV10+SOC single point with band energies (12 atoms, 40 k-points, bands at 10 k-points): 24 s on 16 vCPUs (AMD EPYC).", "Together these used 31 vCPU-minutes."]}}